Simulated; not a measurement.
{"formula": "CuCoZrS4", "space_group": "Imma", "property": "dielectric response", "method": {"name": "r²SCAN perturbation theory, at 0 K", "program": "dft", "known_error": "In our tests against measurements, in r²SCAN, electronic permittivities over 5, in transition metals' compounds, were typically 16% too high (12 crystals)."}, "notes": ["In our tests on crystals that have gaps under 1.5 eV and no Pb or Bi, the electronic permittivity was up to 40% off.", "Our six compounds of Cu had electronic permittivities 15 to 38% too high.", "The indices and the reflectance, at normal incidence, hold well below the gap and above the vibrations, and the polarisability is by Clausius and Mossotti's relation. A single permittivity is a mean over directions, and the single index and the reflectance follow from the mean electronic permittivity. The principal indices are listed lowest first, and the birefringence is their spread.", "Tensors have x along a and y in the plane of a and b, and a Born tensor is that of the atom at its site's listed position, with a row for each direction of the field. An element's sites are numbered in the structure's order.", "The listed frequencies are harmonic, at Γ and transverse, with each degenerate set given once, and a negative one is imaginary. Stability away from Γ wasn't calculated.", "The remaining notes are on the crystal's structure and ground state.", "r²SCAN puts Cu's and Ag's filled d levels too high, so such a compound's gap is typically 0.6 to 1.1 eV too narrow, and can close."], "caution": "Some of these results are doubtful; see the notes after them.", "values": {"static_permittivity": null, "electronic_permittivity": 15.5, "ionic_permittivity": null, "refractive_index": 3.93, "principal_refractive_indices": [3.699, 4.036, 4.051], "birefringence": 0.352, "reflectance_below_the_gap": 0.353, "electronic_polarisability_Å3_per_formula_unit": 24.7, "static_permittivity_tensor": null, "electronic_permittivity_tensor": [[16.3, 0, 0], [0, 16.4, 0], [0, 0, 13.7]], "born_charges_e": [{"site": "Cu", "mean": 0.47, "tensor": [[0.69, 0, 0], [0, 0.2, 0], [0, 0, 0.53]]}, {"site": "Co", "mean": 0.31, "tensor": [[0.08, 0, 0], [0, 1.09, 0.35], [0, 0.23, -0.23]]}, {"site": "Zr", "mean": 6.58, "tensor": [[7.79, 0, 2.96], [0, 5.74, 0], [2.82, 0, 6.22]]}, {"site": "S1", "mean": -2.28, "tensor": [[-3.1, 0, 0], [0, -1.95, -0.4], [0, -0.64, -1.79]]}, {"site": "S2", "mean": -1.4, "tensor": [[-1.18, 0, -0.85], [0, -1.56, 0], [-0.69, 0, -1.47]]}], "infrared_active_frequencies_cm-1": [-61, 51, 62, 64, 114, 127, 157, 182, 193, 213, 223, 256, 269, 273, 279, 286, 344, 354, 357, 401], "permittivity_that_each_adds": null, "other_optical_frequencies_cm-1": [39, 105, 112, 125, 161, 224, 231, 243, 249, 260, 261, 292, 301, 305, 308, 331, 345, 360, 405], "highest_polar_longitudinal_frequency_cm-1": 403}, "structure": {"cell": {"a": 7.125, "b": 7.084, "c": 9.916}, "sites": [["Cu", "4e", 0, 0.25, 0.6193], ["Co", "4a", 0, 0, 0], ["Zr", "4c", 0.25, 0.25, 0.25], ["S", "8h", 0, -0.0029, 0.2359], ["S", "8i", 0.2181, 0.25, 0.9937]], "relaxed_in": "r²SCAN", "starting_structure": "a guess, made by putting other elements into a structure that a learned potential had relaxed, and scaling its cell"}, "ground_state": {"method": "r²SCAN", "program": "dft", "energy_above_hull_meV_per_atom": 71, "magnetic_order": "none"}, "notes_on_the_results": {"notes": ["The least direct gap is only 0.44 eV in r²SCAN, whose gaps are usually too narrow, so the electronic permittivity and the figures that grow with it may be too large. In our tests r²SCAN's ε∞ was 7% above measurement in GaAs, but 29% in Cu₂O, whose band edge has d states.", "The static permittivity is too unsure to count as a result. A vibration at Γ is imaginary, at 61i cm⁻¹, so in r²SCAN the crystal would distort, unless zero-point motion or heat holds it. The ions' response holds only at a minimum. Moving the atoms along the vibration at 61i cm⁻¹ would lower the space group to Ima2. From the electrons and the real vibrations alone, the static permittivity would be 34.5 along a, 30.4 along b and 60.4 along c, with a mean of 41.8. That leaves out a polar vibration that came out imaginary or at zero, so a real crystal's value may be far higher for a field along that vibration's dipole.", "The lowest optical vibration's kinetic energy is 65% Zr, 18% Cu and 15% S, and the highest one's 99% S.", "By site, the lowest vibration's kinetic energy is 65% Zr, 18% Cu and 11% S2.", "The structure's symmetry forbids piezoelectricity."]}, "run_times": {"this_property": ["r²SCAN DFPT Γ-point phonons, permittivity and Born charges with their ground state (14 atoms, 144 k-points, 10×10×10 k-mesh for the density and further k-points of its own for the field's response): 3.9 min on 16 vCPUs (Intel Xeon)."]}}